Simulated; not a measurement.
{"formula": "HfZr2Ga9", "space_group": "P4/mmm", "property": "orbital make-up of the electronic states", "method": {"name": "r²SCAN, with Löwdin's projections of the states", "program": "our DFT code", "known_error": "In our tests on 61 crystals, our DFT code and VASP agreed within 0.05 eV on a centre and 1 point on a share nine times in ten, but another choice of orbitals often changes a share by 10 to 60% of itself, and typically moves a centre by 0.1 eV, or by 0.3 for an early metal's d and 0.7 for a metal's p."}, "notes": ["Our DFT code projects the states on free atoms' orbitals, made orthogonal by Löwdin's method, and our own script averages over energy, so counts and shares are approximate.", "A shell's centre is the mean energy of the middle 80% of its filled states, over all its element's atoms, and its marks are the means around their 10% and 90% points. Its count includes its share of the bonds, so a formally empty shell has one too.", "Energies are from the Fermi level, and states are counted down to −17 eV. A shell may have gaps between its marks, so its centre is a mean and needn't be a level. Weight in a distant band can pull a mark far out, and the centre too.", "Densities of states are of both spins, and are converged to about 5%, except beside narrow peaks and in dips. Those at the Fermi level are averaged over about 0.1 eV, so beside a steep edge they take in its tail.", "The rest of the states lies in shells that aren't named, such as most elements' outer s, or in no orbital, as between the atoms. Most metals' empty p shells aren't projected on, so their neighbours' counts and shares take in part of that weight.", "These states are calculated without spin–orbit coupling, which would split Hf 5d."], "values": {"filled_shells": {"Hf 5d": {"electrons_per_atom": 3.3, "centre_eV": -3.24, "lower_mark_eV": -7.3, "upper_mark_eV": -0.8}, "Zr 4d": {"electrons_per_atom": 3.3, "centre_eV": -3.01, "lower_mark_eV": -6.9, "upper_mark_eV": -0.8}, "Ga 4s": {"electrons_per_atom": 1.1, "centre_eV": -6.85, "lower_mark_eV": -10.5, "upper_mark_eV": -2.0}, "Ga 4p": {"electrons_per_atom": 2.0, "centre_eV": -4.33, "lower_mark_eV": -9.2, "upper_mark_eV": -1.3}}, "states_at_the_fermi_level_per_eV_per_atom": 0.37, "mean_states_per_eV_per_atom_in_ranges_from_the_fermi_level": {"−1.5 to 0 eV": 0.29, "−0.3 to 0 eV": 0.34, "0 to 0.3 eV": 0.43, "0 to 1.5 eV": 0.49}, "shares_at_the_fermi_level_percent": {"Ga 4p": 40, "Zr 4d": 24, "Ga 4s": 20, "Hf 5d": 11, "the rest": 5}, "states_at_the_fermi_level_per_eV_per_atom_of_its_element": {"Hf 5d": 0.48, "Zr 4d": 0.54, "Ga 4s": 0.1, "Ga 4p": 0.2}}, "structure": {"cell": {"a": 4.073, "c": 12.306}, "sites": [["Hf", "1a", 0, 0, 0], ["Zr", "2g", 0, 0, 0.3328], ["Ga", "1c", 0.5, 0.5, 0], ["Ga", "2e", 0, 0.5, 0.5], ["Ga", "2h", 0.5, 0.5, 0.3331], ["Ga", "4i", 0, 0.5, 0.165]], "relaxed_in": "r²SCAN", "starting_structure": "a calculated one from the Alexandria database"}, "ground_state": {"method": "r²SCAN", "program": "our DFT code", "energy_above_hull_meV_per_atom": 43, "magnetic_order": "none"}, "notes_on_the_results": {"notes": ["Within 1.5 eV of the Fermi level the density of states, per eV and atom and averaged over about 0.1 eV, is highest (0.68) at the upper end of that range. Within 1.5 eV of the Fermi level it is lowest (0.24) at −0.40 eV."]}, "run_times": {"this_property": ["Our DFT code, r²SCAN single point with density of states (12 atoms, 243 k-points, 1,536-point k-mesh for the density of states): 29 s on 16 vCPUs (Intel Xeon)."]}}